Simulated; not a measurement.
{"formula": "AgMg3Cl8", "space_group": "C2/m", "property": "band gap", "method": {"name": "HSE06, without phonons or spin–orbit coupling", "program": "dft", "known_error": "We have no test on such magnets, and in our tests on 44 magnetic insulators of 3d metals HSE06 missed the measured gap by 0.7 eV on average."}, "notes": ["Whether the gap is direct is judged in the zone of the magnetic cell, which is twice as large as the crystal's primitive cell and folds its bands.", "The remaining notes are on the crystal's structure and ground state.", "r²SCAN+rVV10 can choose the wrong magnetic order, or give one to a crystal that really has none."], "caution": "The crystal's structure or ground state is in some doubt; see the notes after the results.", "structure": {"cell": {"a": 12.928, "b": 7.194, "c": 7.126, "beta": 125.44}, "sites": [["Ag", "2a", 0, 0, 0], ["Mg", "2b", 0, 0.5, 0], ["Mg", "4e", 0.25, 0.25, 0], ["Cl", "4i", 0.2662, 0, 0.2484], ["Cl", "4i", 0.261, 0, 0.7645], ["Cl", "8j", 0.0074, 0.2482, 0.7649]], "relaxed_in": "r²SCAN+rVV10", "starting_structure": "a calculated one from the Alexandria database"}, "values": {"band_gap_eV": 1.37, "gap_type": "indirect", "least_direct_gap_eV": 1.44, "sizes_of_the_largest_moments_within_atomic_spheres_μB": {"Ag": 0.42, "Cl": 0.12}}, "ground_state": {"method": "r²SCAN+rVV10", "program": "dft", "energy_above_hull_meV_per_atom": 18, "band_gap_eV": 0.43, "magnetic_order": "antiferromagnetic"}, "notes_on_the_results": {"notes": ["The remaining notes are on the crystal's structure and ground state.", "Against the structure on which the magnetic orders were first compared, the lowest one's relaxation strains the crystal by up to 2.2% and shifts atoms by up to 0.12 Å."]}, "run_times": {"this_property": ["HSE06 single point with band energies (24 atoms, 18 k-points, bands at 10 k-points, spin-polarised): 76 s on 32 vCPUs (Intel Xeon)."]}}